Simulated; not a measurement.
{"formula": "CuGeO3", "space_group": "Pmma", "property": "the electronic and static permittivities, Born charges and optical vibrations at Γ", "method": {"name": "the dielectric response, starting from the crystal as relaxed in PBEsol", "program": "our DFT code", "run_in": "PBEsol", "as_run": ["Our DFT code calculated the response to a field and the vibrations at Γ by perturbation theory in PBEsol, for the relaxed crystal, in its magnetic order."], "by_quantity": ["birefringence: PBEsol, of the electrons alone, at long wavelengths; in size", "refractive index: PBEsol, of the electrons alone, at long wavelengths"], "in_general": "Perturbation theory gives the electronic permittivity and, except in most magnets, the Born charges. Where it can't take the ground state's functional, another stands in. Harmonic vibrations give the ions' part. Against measurements, r²SCAN's electronic permittivity was typically 5% off (HSE06's 2%), at worst 31% high or 66% low, and the top frequency 3%. Across 120 crystals, r²SCAN's static permittivity was typically 4% off below 20, and 21% above. Our DFT code gives the electrons' response and force constants. A repeat uses VASP. Our own scripts take slopes where runs give only forces or Berry phases, impose symmetry and sum rules, find the modes, and apply Gonze and Lee's formulas.", "caveats": ["In our tests r²SCAN's ε∞ was 7% above measurement in GaAs, but 29% in Cu₂O, whose band edge has d states."]}, "notes": ["Our DFT code calculated the response to a field and the vibrations at Γ by perturbation theory in PBEsol, for the relaxed crystal, in its magnetic order."], "caution": "Some of these results are doubtful; see the notes after them.", "structure": {"cell": {"a": 8.523, "b": 2.957, "c": 4.875}, "sites": [["Cu", "2a", 0, 0, 0], ["Ge", "2f", 0.25, 0.5, 0.4156], ["O", "2e", 0.25, 0, 0.6212], ["O", "4j", 0.0801, 0.5, 0.2092]], "relaxed_in": "PBEsol", "starting_structure": "a measured one from the Crystallography Open Database"}, "values": {"electronic_permittivity": 6.05, "static_permittivity": 9.1, "refractive_index": 2.46, "birefringence": 0.945, "lowest_optical_vibration_at_Γ_in_cm⁻¹": 34, "highest_vibration_at_Γ_without_the_longitudinal_shift_in_cm⁻¹": 800, "highest_vibration_at_Γ_with_the_longitudinal_shift_in_cm⁻¹": 800}, "notes_on_the_results": {"notes": ["Electronic permittivity ε∞, with the ions held: 4.90 along a, 9.02 along b and 4.24 along c, with a mean of 6.05. Well below the gap and above the vibrations, the mean gives a refractive index of 2.460, and the birefringence is 0.945. Light that passes straight through the layers has indices of 2.214 and 3.003, which differ by 0.789. In PBEsol, whose gaps are usually too narrow, the least direct gap is only 0.93 eV, so the index and the figures that follow from it may be too large. In our tests r²SCAN's ε∞ was 7% above measurement in GaAs, but 29% in Cu₂O, whose band edge has d states.", "Born charges in e, as means over directions: Cu +1.70 (principal values +1.03, +1.72 and +2.33), Ge +3.36 (principal values +2.72, +3.56 and +3.81), O1 −1.89 (principal values −2.69, −1.60 and −1.37), O2 −1.59 (principal values −2.23, −1.60 and −0.93).", "Static permittivity, with the ions free and the cell held: 9.09 along a, 11.6 along b and 6.47 along c, with a mean of 9.06. For a field straight across the layers it is 6.47. Of the 3.01 that the ions add to the mean, 0.54 comes from the vibration at 540 cm⁻¹ (kinetic energy 72% O and 25% Cu), 0.48 from that at 203 cm⁻¹ (54% O and 43% Cu) and 0.36 from that at 252 cm⁻¹ (73% O and 24% Cu). The polar vibrations' mean frequency, weighted by what each adds and taken over inverse squares, is 304 cm⁻¹. That leaves out those under 155 cm⁻¹, which together add only 0.09.", "Optical vibrations at Γ, without the longitudinal shift, run from 34 to 800 cm⁻¹, and number 27. The lowest one's kinetic energy is 61% Cu and 32% O, and the highest one's 87% O and 13% Ge. With the field that a long polar wave brings, the polar vibrations reach 789 cm⁻¹ at most, so the highest frequency is still the 800 of one that isn't polar."], "on_the_method": {"caveats": ["In PBEsol, whose gaps are usually too narrow, the least direct gap is only 0.93 eV, so the index and the figures that follow from it may be too large."]}}, "run_times": {"this_calculation": ["Our DFT code, PBEsol DFPT Γ-point phonons, permittivity and Born charges with their ground state (20 atoms, 90 k-points, 360-point k-mesh for the field's response in a reduced basis, spin-polarised): 7.3 min on 16 vCPUs (AMD EPYC)."]}}